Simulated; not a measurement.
{"formula": "CsZn2Br5", "space_group": "P2_1/m", "property": "band gap", "method": {"name": "HSE06, without phonons or spin–orbit coupling, but for the values that name the coupling", "program": "dft"}, "notes": ["The change that spin–orbit coupling makes to the gap is from HSE06 made self-consistent with it."], "structure": {"cell": {"a": 8.05, "b": 6.004, "c": 11.215, "beta": 109.36}, "sites": [["Cs", "2e", 0.0219, 0.25, 0.267], ["Zn", "2e", 0.3812, 0.25, 0.0487], ["Zn", "2e", 0.4623, 0.25, 0.6929], ["Br", "2e", 0.0862, 0.25, 0.9382], ["Br", "2e", 0.16, 0.25, 0.6116], ["Br", "2e", 0.5254, 0.25, 0.2673], ["Br", "2e", 0.5957, 0.25, 0.9375], ["Br", "2e", 0.6947, 0.25, 0.6175]], "relaxed_in": "r²SCAN+rVV10", "starting_structure": "a guess, made by putting other elements into another crystal's structure, and relaxing or resizing it with learned potentials"}, "values": {"band_gap_eV": 4.51, "gap_type": "direct", "valence_top_at": "Γ", "conduction_bottom_at": "Γ", "least_direct_gap_eV": 4.51, "band_gap_with_spin_orbit_eV": 4.37, "least_direct_gap_with_spin_orbit_eV": 4.37}, "ground_state": {"method": "r²SCAN+rVV10", "program": "dft", "energy_above_hull_meV_per_atom": 49, "band_gap_eV": 3.79, "magnetic_order": "none"}, "notes_on_the_results": {"on_the_method": {"known_error": "In our tests on ten ionic halides to which it gave 4 to 6 eV, HSE06 was 1.1 to 2.6 eV narrower than the measured band gap."}}, "run_times": {"this_property": ["HSE06 single point with band energies, 2 runs (16 atoms): 28 s (12 k-points, bands at 6 k-points) and 37 s (8 k-points, bands at 4 k-points) on 16 vCPUs (Intel Xeon).", "r²SCAN+SOC single point with band energies (16 atoms, 12 k-points, with a search for the band edges over many further k-points): 17 s on 16 vCPUs (Intel Xeon).", "HSE06+SOC single point (16 atoms, 8 k-points): 99 s on 16 vCPUs (Intel Xeon).", "r²SCAN single point (16 atoms, 24 k-points): 13 s on 4 vCPUs (Intel Xeon).", "r²SCAN single point (16 atoms, 72 k-points): 9 s on 16 vCPUs (Intel Xeon).", "r²SCAN single point with band energies (16 atoms, 24 k-points, bands at 60 k-points): 13 s on 16 vCPUs (Intel Xeon).", "r²SCAN single point with band energies (16 atoms, 24 k-points, bands at 5 k-points): 17 s on 4 vCPUs (Intel Xeon).", "Together these used 56 vCPU-minutes."]}}